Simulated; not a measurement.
{"formula": "C16H17ClO2Sn", "space_group": "Cc", "property": "surface energy and band edges", "of": {"face": "(0 0 1)", "terminations": ["H, with H (out of HC) at 0.17 Å, 2 C (out of H2C2) at 0.82 Å, H (out of HC) at 1.57 Å, C at 1.67 Å, HC (out of HCO) at 1.94 Å, half a plane of C at 2.69 Å, HC at 2.81 Å, 2 H at 3.13 Å and HC at 3.61 Å beneath it as cut", "H, with H at 0.58 Å, half a plane of C at 0.88 Å, Cl at 1.39 Å, O (out of HCO) at 1.58 Å, C (out of HC) at 1.95 Å, H at 2.48 Å, 2 H (out of H2C2) at 2.74 Å, O at 3.15 Å, C at 3.25 Å, C (out of HC) at 3.40 Å and HC at 3.73 Å beneath it as cut"]}, "method": {"name": "r²SCAN+rVV10 on a slab", "program": "dft"}, "notes": ["The cut isn't flat, but goes round some atoms.", "The cut breaks 1.4 Sn–O (2.42 Å) bonds per nm², for the two new faces together.", "The slab's two sides differ, so its energy and stress are their means, and any pair of numbers is in the order of the terminations.", "The slab is bare and stoichiometric. A learned potential (PET-OMat) chose its cut.", "The values leave out spin–orbit coupling.", "The remaining notes are on the crystal's structure and ground state.", "The gap in r²SCAN+rVV10 is typically 20 to 30% too narrow, by our tests."], "caution": "Some of these results are doubtful; see the notes after them.", "values": {"mean_surface_energy_J_per_m2": null, "ionisation_energy_eV": null, "electron_affinity_eV": null}, "structure": {"cell": {"a": 11.899, "b": 12.24, "c": 10.725, "beta": 94.64}, "sites": [["Sn", "4a", 0.0041, 0.0581, -0.0009], ["H", "4a", -0.0244, 0.2138, 0.5441], ["H", "4a", 0.0021, 0.4353, 0.3574], ["H", "4a", 0.0522, 0.3429, 0.9168], ["H", "4a", 0.0894, 0.4825, 0.0835], ["H", "4a", 0.1446, 0.1052, 0.4553], ["H", "4a", 0.1617, 0.1489, 0.2262], ["H", "4a", 0.1602, 0.3043, 0.3731], ["H", "4a", 0.2012, 0.0213, 0.5781], ["H", "4a", 0.1988, 0.0375, 0.7989], ["H", "4a", 0.1992, 0.2973, 0.7762], ["H", "4a", 0.2601, 0.118, 0.9226], ["H", "4a", 0.2735, 0.4259, 0.6088], ["H", "4a", 0.3184, 0.0106, 0.3916], ["H", "4a", 0.3494, 0.0835, 0.6874], ["H", "4a", 0.3526, 0.2342, 0.536], ["H", "4a", 0.3419, 0.3109, 0.0988], ["H", "4a", 0.3849, 0.3884, 0.8012], ["C", "4a", 0.0062, 0.1948, 0.1218], ["C", "4a", 0.0031, 0.3683, 0.2915], ["C", "4a", 0.0926, 0.2071, 0.2169], ["C", "4a", 0.0916, 0.2938, 0.3009], ["C", "4a", 0.1326, 0.3843, 0.9279], ["C", "4a", 0.1628, 0.0205, 0.482], ["C", "4a", 0.1536, 0.4626, 0.0209], ["C", "4a", 0.2156, 0.3589, 0.8484], ["C", "4a", 0.239, 0.0343, 0.8939], ["C", "4a", 0.2576, 0.4851, 0.5342], ["C", "4a", 0.32, 0.4108, 0.862], ["C", "4a", 0.3418, 0.4893, 0.9553], ["C", "4a", 0.4175, 0.1424, 0.696], ["C", "4a", 0.4194, 0.228, 0.6111], ["C", "4a", 0.4277, 0.2839, 0.1264], ["C", "4a", 0.478, 0.3618, 0.2261], ["O", "4a", 0.0042, 0.0446, 0.6919], ["O", "4a", 0.4876, 0.3294, 0.3385], ["Cl", "4a", 0.42, 0.1447, 0.1745]], "relaxed_in": "r²SCAN+rVV10", "starting_structure": "a measured one from the Crystallography Open Database", "slab": {"atoms": 222, "thickness_A": 32.1, "surface_cell": {"a": 8.54, "b": 8.54, "gamma": 91.6}}}, "ground_state": {"method": "r²SCAN+rVV10", "program": "dft", "energy_above_hull_meV_per_atom": 209, "magnetic_order": "none"}, "notes_on_the_results": {"notes": ["As cut, the slab has an electric field inside, from a polar cut or from charge that passes between its sides, and it wasn't relaxed. Another termination of this face needn't have one. Such a field tilts a slab's levels, and makes its energy depend on its thickness. So its figures are unreliable, and none is given as a value.", "The remaining notes are on the crystal's structure and ground state.", "Its volume ends 8% smaller than in the measured structure from which it began. The calculation leaves out thermal and zero-point expansion."], "on_the_method": {"known_error": "None applies, since it gives no value."}}, "run_times": {"this_property": ["The learned potential PET-OMat, first guess at the structure, which DFT may not use (74 atoms): 34 s on 4 vCPUs (Intel Xeon).", "The learned potential PET-OMat, screening and relaxations of candidate slabs, 8 runs: from 8 s (at most 128 atoms) to 17 min (at most 200 atoms, 8 faces) on 16 vCPUs (AMD EPYC), summing to 44 min.", "r²SCAN+rVV10 single point, 12 runs: from 13 s (74 atoms, 16 k-points) to 10 min (222 atoms, 49 k-points, cell with vacuum) on 16 vCPUs (AMD EPYC), summing to 21 min.", "r²SCAN+rVV10 relaxation in a fixed cell, 2 runs (4 k-points, cell with vacuum): 89 s (148 atoms, 11 steps) and 4.2 min (222 atoms, 19 steps) on 16 vCPUs (AMD EPYC).", "r²SCAN+rVV10 single point with band energies, 3 runs: from 11 s (74 atoms, 8 k-points, bands at 1 k-point) to 2.6 min (222 atoms, 4 k-points, bands at 14 k-points, cell with vacuum) on 16 vCPUs (AMD EPYC), summing to 3.0 min.", "HSE06 single point with band energies (74 atoms, 8 k-points, bands at 2 k-points): 38 s on 32 vCPUs (AMD EPYC).", "HSE06 single point (148 atoms, 4 k-points, cell with vacuum): 3.4 min on 16 vCPUs (AMD EPYC).", "Together these used 21 vCPU-hours.", "These runs were for 4 cuts of its faces together."]}}